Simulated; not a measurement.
{"material": "amorphous SiO₂/largely crystalline HfO₂ with an oxide layer of 75% Zr and 25% Hg", "family": "dipole layers between amorphous silica and largely crystalline hafnia", "design": {"dopant": "Zr", "codopant": "Hg", "share": 25}, "added_cations_1e14_per_cm2": {"Hg": 1.81, "Zr": 5.44}, "method": "Learned potentials made this structure. NEP89 quenched the two films, and PET-MAD relaxed them, and then, with every mass set to 25 u, melted the middle of the stack at 5000 K, held it at 3200 K for 4.5 ps, cooled it to 1400 K in 9 ps and then to 100 K, and relaxed it. r²SCAN at 500 eV (PAW, Γ point, dipole correction) then relaxed it for up to 12 steps, towards 0.12 eV/Å. Atoms tagged 0 stayed where the potentials put them, and those tagged 2 moved as one body. The undoped stacks' and crystalline oxides' values were calculated beforehand in the DFT code, with the same PAW files. A threshold shift is the vacuum step of a blank, which is the same stack with a layer of HfO₂, less this stack's.", "check_against_measurements": "This method missed its check: for six elements, differences between mean shifts were 0.32 V off, where 0.25 was allowed and predicting no change gives 0.44. That supports a large change's direction, and not its size. The other quantities are unchecked. No measured shift was compared for Hg. No measured shift was compared for Zr.", "limits": "There is no silicon channel, gate metal or fixed charge, and the layer was put at the interface by hand. The potentials have no explicit long-range electrostatics. PET-MAD's energies favour large dipoles more than r²SCAN's do, so it probably exaggerates differences between layers. The slab's free faces can set its gap. The melt's height is fixed by an assumed volume for each oxide, which the added thickness mostly repeats.", "note": "This is one small glass. Its step scatters from glass to glass by 0.6 to 1.2 V, depending on the layer, so only the mean of many is a prediction. A state's shares are as the DFT code divides it among the atoms, and another division would give other shares.", "zero_of_the_shifts": "The blank only adds HfO₂ to HfO₂, which should shift nothing, yet its vacuum step lies 0.26 ± 0.05 V from that of the stack with no layer, for an unknown cause. So the zero of these shifts is unsure by about that much, and those from the blank were mostly more negative than the measured ones.", "threshold_shift_of_all_cells_V": {"mean": -0.465, "standard_error": 0.078, "cells": 104, "mean_from_the_stack_with_no_layer": -0.166}, "r2SCAN": {"vacuum_step_hafnia_less_silica_eV": -1.715, "slab_gap_eV": 4.045, "highest_filled_state_shares": {"O": 0.88, "Si": 0.03, "Hf": 0.0, "Zr": 0.0, "Hg": 0.08}, "lowest_empty_state_shares": {"O": 0.4, "Si": 0.0, "Hf": 0.58, "Zr": 0.02, "Hg": 0.01}, "threshold_shift_V": 0.32, "largest_force_left_eV_per_angstrom": 0.052, "dopants": {"Hg": {"effective_coordination_number": 2.01, "oxygen_bond_angstrom": 1.983, "share_of_its_oxygens_on_Si": 0.75, "share_of_its_oxygens_on_Hf": 0.25}, "Zr": {"effective_coordination_number": 4.9, "oxygen_bond_angstrom": 2.061, "share_of_its_oxygens_on_Si": 0.27, "share_of_its_oxygens_on_Hf": 0.73}}, "Si_O_Si_bridges": 42, "oxygens_on_one_Si": 12, "O_O_bonds": 0}, "structure_from_the_learned_potentials": {"cell_angstrom": [10.5, 10.5, 29.0], "elements": "O O Si O Si O O O O O Si Si O O O O O O O Si O O Si O O O O O Si O O O O Si O Si O Si O O Si O O O Si O O O Si O Si Si Si Si Si O O O O O O O O O Si Si Si Si O Si O Si O O O Hf O O O O O O O Hf Hf O O O O O Hf Hf O O O O O O Hf Hf O O Hf O Hf O O Hf Hf O Hf Hf O O Hf O Hf O O Hf O O O O O O Hf O Hf O O Hf O O O Hf O Hf Hf O O Hf Hf O Zr Hg Zr Zr O Hg O O O O O O Zr O O Zr Zr O O O O O", "tags": "1110110010000111110001001100101010111010100110110100000000110000011111112122121211122221112122111121111112211221122212222121222211221112112221121111111111111111111111", "positions_angstrom": [[1.471, 3.491, 11.808], [10.382, 4.318, 9.646], [2.42, 0.356, 9.365], [2.556, 7.418, 8.648], [1.667, 1.9, 11.782], [8.602, 0.596, 13.436], [2.048, 0.667, 7.821], [3.734, 3.728, 5.888], [1.57, 9.563, 9.787], [0.396, 8.59, 7.604], [4.088, 7.032, 8.298], [5.14, 9.681, 6.769], [4.251, 5.845, 7.21], [2.814, 1.548, 12.841], [5.048, 0.03, 12.172], [9.48, 3.05, 13.348], [0.229, 7.32, 9.83], [2.262, 5.477, 14.095], [7.866, 5.01, 7.499], [4.957, 4.532, 6.572], [5.914, 10.472, 7.97], [8.256, 0.008, 9.205], [1.022, 4.642, 8.461], [4.654, 8.32, 7.508], [6.265, 1.377, 10.252], [6.208, 9.235, 10.168], [7.579, 8.41, 7.799], [7.849, 2.363, 8.238], [9.304, 1.687, 12.458], [9.134, 9.117, 5.727], [0.317, 1.124, 12.217], [1.551, 3.405, 7.549], [7.017, 4.246, 9.904], [1.189, 8.236, 8.952], [5.172, 5.339, 11.696], [1.01, 4.669, 10.837], [4.845, 7.963, 12.33], [7.139, 3.821, 8.318], [0.547, 5.736, 11.984], [9.204, 5.132, 5.356], [1.754, 6.403, 12.878], [6.347, 9.361, 5.693], [3.873, 10.435, 6.096], [2.121, 4.982, 9.64], [4.727, 9.322, 13.215], [7.524, 7.031, 5.612], [2.871, 6.573, 11.721], [1.974, 1.62, 10.231], [2.306, 0.413, 6.238], [3.966, 0.093, 9.737], [7.704, 5.474, 5.95], [7.001, 9.549, 8.794], [0.225, 5.644, 5.743], [2.143, 3.384, 6.008], [7.676, 8.526, 6.174], [5.615, 3.677, 7.789], [6.231, 4.824, 5.543], [2.024, 1.841, 5.504], [4.76, 6.88, 9.76], [8.693, 1.957, 10.968], [0.423, 7.21, 5.287], [0.58, 5.734, 7.337], [1.295, 9.807, 5.572], [1.266, 4.502, 5.178], [0.193, 8.676, 6.012], [4.43, 6.729, 11.357], [6.685, 4.732, 11.449], [7.801, 1.498, 9.688], [7.68, 5.948, 11.837], [10.066, 3.18, 14.867], [10.108, 4.754, 15.288], [5.337, 0.086, 10.592], [9.185, 6.808, 21.987], [2.069, 10.456, 18.316], [7.436, 9.56, 23.76], [5.688, 8.271, 23.381], [4.187, 8.158, 19.75], [2.19, 4.288, 21.797], [5.924, 8.244, 17.734], [3.94, 1.878, 23.819], [5.823, 9.306, 14.403], [9.396, 0.072, 17.962], [3.803, 5.376, 20.074], [9.192, 3.029, 23.385], [0.437, 0.444, 22.286], [5.694, 4.279, 21.8], [0.441, 1.878, 23.814], [3.91, 0.163, 20.154], [3.737, 5.538, 16.539], [9.08, 2.513, 18.594], [9.186, 8.272, 23.379], [9.246, 9.278, 19.603], [3.933, 9.562, 23.755], [7.437, 7.12, 23.807], [1.17, 2.758, 14.974], [2.056, 2.464, 17.842], [3.927, 2.908, 19.533], [7.527, 0.247, 19.983], [7.437, 5.688, 22.28], [7.524, 1.248, 18.156], [6.414, 2.824, 18.566], [9.335, 8.6, 14.982], [5.778, 9.318, 19.69], [0.581, 2.908, 19.97], [2.316, 9.086, 19.768], [3.935, 7.122, 23.806], [3.937, 4.317, 23.752], [2.204, 4.066, 19.539], [0.399, 1.416, 18.568], [0.433, 9.563, 23.751], [3.936, 5.691, 22.28], [2.6, 1.255, 14.774], [7.504, 5.181, 20.103], [7.442, 1.876, 23.821], [3.938, 0.444, 22.292], [0.439, 4.318, 23.748], [7.536, 6.665, 18.309], [5.691, 9.53, 21.802], [2.188, 6.81, 21.982], [5.692, 3.026, 23.387], [2.19, 1.558, 21.998], [9.265, 7.895, 17.985], [5.687, 6.804, 21.99], [2.285, 7.523, 18.446], [2.185, 9.534, 21.797], [9.19, 4.283, 21.797], [2.19, 3.03, 23.383], [5.691, 1.555, 22.005], [5.376, 9.676, 16.281], [3.974, 0.688, 16.268], [9.188, 1.558, 22.001], [7.439, 0.441, 22.294], [0.469, 5.458, 20.15], [3.7, 8.383, 16.321], [7.596, 6.521, 16.302], [2.186, 8.274, 23.376], [9.235, 5.415, 18.156], [5.557, 4.242, 19.665], [0.437, 5.693, 22.275], [7.442, 4.316, 23.755], [9.182, 9.533, 21.8], [9.356, 4.154, 19.704], [0.452, 6.713, 18.422], [0.438, 7.122, 23.802], [2.225, 4.533, 15.828], [5.161, 3.378, 13.804], [9.357, 6.74, 15.615], [9.044, 0.05, 15.287], [3.298, 9.663, 13.994], [9.042, 6.788, 10.689], [1.044, 10.446, 15.368], [9.382, 2.057, 15.827], [0.423, 8.18, 19.931], [5.574, 0.236, 18.205], [6.68, 3.488, 12.508], [1.531, 4.972, 17.862], [3.69, 1.249, 18.35], [3.645, 3.084, 15.126], [5.742, 5.698, 18.326], [4.147, 6.959, 17.826], [1.86, 8.607, 15.265], [0.308, 0.228, 20.184], [7.273, 0.234, 16.317], [1.254, 7.768, 13.571], [7.47, 8.131, 19.833], [0.78, 7.126, 16.34]]}, "structure_after_r2SCAN": {"cell_angstrom": [10.5, 10.5, 29.0], "elements": "O O Si O Si O O O O O Si Si O O O O O O O Si O O Si O O O O O Si O O O O Si O Si O Si O O Si O O O Si O O O Si O Si Si Si Si Si O O O O O O O O O Si Si Si Si O Si O Si O O O Hf O O O O O O O Hf Hf O O O O O Hf Hf O O O O O O Hf Hf O O Hf O Hf O O Hf Hf O Hf Hf O O Hf O Hf O O Hf O O O O O O Hf O Hf O O Hf O O O Hf O Hf Hf O O Hf Hf O Zr Hg Zr Zr O Hg O O O O O O Zr O O Zr Zr O O O O O", "tags": "1110110010000111110001001100101010111010100110110100000000110000011111112122121211122221112122111121111112211221122212222121222211221112112221121111111111111111111111", "positions_angstrom": [[1.462, 3.452, 11.805], [10.369, 4.303, 9.63], [2.428, 0.351, 9.352], [2.556, 7.418, 8.648], [1.722, 1.871, 11.724], [8.719, 0.454, 13.341], [2.048, 0.667, 7.821], [3.734, 3.728, 5.888], [1.576, 9.562, 9.789], [0.396, 8.59, 7.604], [4.088, 7.032, 8.298], [5.14, 9.681, 6.769], [4.251, 5.845, 7.21], [2.906, 1.472, 12.719], [5.129, 0.008, 12.148], [9.531, 2.936, 13.287], [0.245, 7.309, 9.829], [2.412, 5.417, 13.881], [7.866, 5.01, 7.499], [4.957, 4.532, 6.572], [5.914, 10.472, 7.97], [8.265, -0.006, 9.187], [1.022, 4.642, 8.461], [4.654, 8.32, 7.508], [6.294, 1.38, 10.238], [6.211, 9.23, 10.156], [7.579, 8.41, 7.799], [7.849, 2.363, 8.238], [9.378, 1.582, 12.385], [9.134, 9.117, 5.727], [0.4, 1.047, 12.153], [1.551, 3.405, 7.549], [7.049, 4.241, 9.898], [1.189, 8.236, 8.952], [5.164, 5.255, 11.649], [0.998, 4.616, 10.819], [4.894, 7.891, 12.218], [7.139, 3.821, 8.318], [0.556, 5.715, 11.942], [9.204, 5.132, 5.356], [1.824, 6.382, 12.74], [6.347, 9.361, 5.693], [3.873, 10.435, 6.096], [2.12, 4.947, 9.64], [4.834, 9.234, 13.1], [7.524, 7.031, 5.612], [2.887, 6.573, 11.55], [1.993, 1.653, 10.161], [2.306, 0.413, 6.238], [3.971, 0.089, 9.742], [7.704, 5.474, 5.95], [7.001, 9.549, 8.794], [0.225, 5.644, 5.743], [2.143, 3.384, 6.008], [7.676, 8.526, 6.174], [5.615, 3.677, 7.789], [6.231, 4.824, 5.543], [2.024, 1.841, 5.504], [4.838, 6.826, 9.701], [8.757, 1.918, 10.921], [0.423, 7.21, 5.287], [0.58, 5.734, 7.337], [1.295, 9.807, 5.572], [1.266, 4.502, 5.178], [0.193, 8.676, 6.012], [4.464, 6.656, 11.273], [6.713, 4.736, 11.426], [7.829, 1.487, 9.663], [7.638, 6.016, 11.786], [10.203, 3.026, 14.765], [10.336, 4.601, 15.16], [5.357, 0.093, 10.562], [9.381, 6.477, 21.715], [2.264, 10.148, 18.05], [7.632, 9.23, 23.489], [5.884, 7.941, 23.109], [4.388, 7.855, 19.512], [2.386, 3.958, 21.526], [6.142, 7.952, 17.49], [4.135, 1.547, 23.548], [5.981, 9.119, 14.22], [9.581, -0.223, 17.657], [3.995, 5.08, 19.792], [9.388, 2.699, 23.114], [0.633, 0.114, 22.015], [5.889, 3.949, 21.529], [0.637, 1.548, 23.542], [4.087, -0.154, 19.904], [3.896, 5.349, 16.255], [9.223, 2.179, 18.466], [9.382, 7.942, 23.108], [9.431, 8.98, 19.316], [4.129, 9.232, 23.483], [7.633, 6.79, 23.536], [1.3, 2.597, 14.803], [2.246, 2.159, 17.622], [4.118, 2.608, 19.319], [7.725, -0.071, 19.732], [7.633, 5.358, 22.009], [7.681, 0.98, 17.92], [6.535, 2.537, 18.245], [9.484, 8.434, 14.8], [5.988, 8.988, 19.439], [0.774, 2.609, 19.699], [2.512, 8.784, 19.503], [4.13, 6.792, 23.535], [4.133, 3.987, 23.481], [2.393, 3.756, 19.279], [0.576, 1.123, 18.297], [0.629, 9.233, 23.48], [4.132, 5.361, 22.009], [2.759, 1.117, 14.646], [7.684, 4.853, 19.836], [7.637, 1.545, 23.55], [4.134, 0.114, 22.021], [0.635, 3.988, 23.477], [7.718, 6.346, 18.048], [5.887, 9.2, 21.531], [2.384, 6.48, 21.711], [5.888, 2.696, 23.116], [2.386, 1.228, 21.727], [9.448, 7.594, 17.677], [5.883, 6.474, 21.719], [2.482, 7.209, 18.228], [2.381, 9.204, 21.525], [9.386, 3.953, 21.526], [2.386, 2.699, 23.111], [5.886, 1.224, 21.734], [5.57, 9.439, 16.093], [4.199, 0.499, 16.074], [9.384, 1.228, 21.73], [7.635, 0.111, 22.022], [0.677, 5.15, 19.892], [3.877, 8.196, 16.161], [7.774, 6.224, 16.05], [2.382, 7.944, 23.105], [9.43, 5.124, 17.919], [5.739, 3.945, 19.395], [0.632, 5.363, 22.004], [7.638, 3.986, 23.484], [9.377, 9.203, 21.529], [9.553, 3.859, 19.456], [0.646, 6.423, 18.179], [0.634, 6.792, 23.531], [2.318, 4.413, 15.575], [5.272, 3.306, 13.74], [9.533, 6.584, 15.43], [9.262, -0.13, 15.157], [3.421, 9.573, 13.895], [9.04, 6.818, 10.663], [1.184, 10.311, 15.287], [9.552, 1.906, 15.751], [0.595, 7.885, 19.661], [5.766, -0.062, 18.007], [6.811, 3.522, 12.503], [1.71, 4.683, 17.614], [3.885, 0.97, 18.126], [3.756, 2.925, 15.008], [5.929, 5.391, 18.049], [4.351, 6.683, 17.585], [2.033, 8.479, 15.173], [0.484, -0.076, 19.902], [7.447, -0.0, 16.109], [1.374, 7.739, 13.465], [7.685, 7.809, 19.578], [1.001, 6.904, 16.129]]}, "run_times": ["melt and quench of 2 cells with the learned potential PET-MAD, 64 runs (166 atoms): 2,075 to 6,027 s each on 4 vCPUs (AMD EPYC, Intel Xeon).", "r²SCAN relaxation, 120 runs (166 atoms): 161 to 1,134 s each on 16 vCPUs (AMD EPYC, Intel Xeon).", "HSE06 single point, 3 runs (166 atoms): 475 to 554 s each on 16 vCPUs (AMD EPYC)."]}